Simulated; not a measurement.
{"formula": "Ni2Ru3Ir6", "space_group": "P-1", "property": "electric field gradients and quadrupole couplings", "method": {"name": "r²SCAN", "program": "our DFT code", "known_error": "These runs use's own PAW data, which differ from the ground state's."}, "notes": ["The gradients are for atoms at rest. Vzz is the tensor's principal value of largest size. A coupling is the size of eQVzz/h, for the isotope's tabulated quadrupole moment Q (Stone, IAEA, INDC(NDS)-0833, 2021). A site's number counts its element's sites in the structure's order.", "Spin–orbit coupling is left out, which can move the gradients at and beside Ir. In our tests it moved some heavy elements' by next to nothing, and Bi's in Bi₂Se₃ by over half."], "caution": "Some of these results are doubtful; see the notes after them.", "values": {"sites": {"Ni": {"Vzz_1e21_V_per_m2": 1.35, "asymmetry": 0.61, "isotope": "61Ni", "quadrupole_coupling_size_MHz": 5.3, "highest_NQR_line_MHz": 2.81}, "Ru1": {"Vzz_1e21_V_per_m2": 1.32, "asymmetry": 0.67, "isotope": "101Ru", "quadrupole_coupling_size_MHz": 14.7, "highest_NQR_line_MHz": 4.11}, "Ru2": {"Vzz_1e21_V_per_m2": 2.12, "asymmetry": 0.72, "isotope": "101Ru", "quadrupole_coupling_size_MHz": 23.6, "highest_NQR_line_MHz": 6.54}, "Ir1": {"Vzz_1e21_V_per_m2": -2.85, "asymmetry": 0.04, "Vzz_axis": "at 68° to its shortest bond (to Ni)", "isotope": "191Ir", "quadrupole_coupling_size_MHz": 56.2, "highest_NQR_line_MHz": 28.1}, "Ir2": {"Vzz_1e21_V_per_m2": -1.58, "asymmetry": 0.63, "Vzz_axis": "at 21° to its shortest bond (to Ir)", "isotope": "191Ir", "quadrupole_coupling_size_MHz": 31.1, "highest_NQR_line_MHz": 16.6}, "Ir3": {"Vzz_1e21_V_per_m2": -1.89, "asymmetry": 0.9, "Vzz_axis": "at 31° to its shortest bond (to Ru)", "isotope": "191Ir", "quadrupole_coupling_size_MHz": 37.2, "highest_NQR_line_MHz": 21.0}}}, "structure": {"cell": {"a": 4.643, "b": 5.946, "c": 5.953, "alpha": 107.23, "beta": 104.95, "gamma": 97.44}, "sites": [["Ni", "2i", 0.2677, 0.4515, 0.0869], ["Ru", "1a", 0, 0, 0], ["Ru", "2i", 0.0882, 0.8177, 0.3682], ["Ir", "2i", 0.1822, 0.6334, 0.7331], ["Ir", "2i", 0.363, 0.2734, 0.4504], ["Ir", "2i", 0.4555, 0.0929, 0.8161]], "relaxed_in": "r²SCAN", "starting_structure": "a calculated one from the Alexandria database"}, "ground_state": {"method": "r²SCAN", "program": "our DFT code", "energy_above_hull_meV_per_atom": 58, "magnetic_order": "none"}, "notes_on_the_results": {"notes": ["At Ir2, a coarser mesh of k-points changes the gradient by 5%.", "At Ir3, a coarser mesh of k-points changes the gradient by 5%.", "By Löwdin's projections in our DFT code, Ir1's d orbitals hold 7.87 electrons, and dxy + dx²−y² − (dxz + dyz)/2 − dz² is +0.05, with z along the axis of Vzz; Ir2's d orbitals hold 7.84 electrons, and dxy + dx²−y² − (dxz + dyz)/2 − dz² is 0.00, with z along the axis of Vzz; Ir3's d orbitals hold 7.85 electrons, and dxy + dx²−y² − (dxz + dyz)/2 − dz² is +0.03, with z along the axis of Vzz. These counts move charge from anions to cations, so they compare only between sites with like neighbours, and to about 0.03 electron. A positive imbalance makes Vzz more positive, but uneven p orbitals, which aren't counted, often outweigh it.", "The gradient at Ir1, Ir2 and Ir3 is less sure than the known error says.", "The gradient at Ni is less sure than the known error says. In our repeats of gradients over 0.3 × 10²¹ V/m² that passed our other checks, our DFT code's and VASP's sizes differed by over a quarter at 17 of 48 sites of Ni, against 4% of the sites of most other elements.", "At Ni, Ru1 and Ru2, a coarser mesh of k-points may change the gradient by up to a quarter, or by 0.04 × 10²¹ V/m² where it is small.", "Where the asymmetry is near 1, Vzz's sign and axis say little."]}, "run_times": {"this_property": ["Our DFT code, r²SCAN single point with electric field gradients (11 atoms, 1,350 k-points): 74 s on 16 vCPUs (Intel Xeon).", "Our DFT code, r²SCAN single point with electric field gradients on a coarser k-mesh as a check (11 atoms, 672 k-points): 50 s on 16 vCPUs (Intel Xeon).", "Our DFT code, r²SCAN single point (11 atoms, 630 k-points): 55 s on 16 vCPUs (Intel Xeon).", "Together these used 48 vCPU-minutes."]}}